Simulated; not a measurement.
{"formula": "SrIn2S4", "space_group": "Fddd", "property": "point defect", "of": {"defect": "S vacancy", "site": ["S", "32h", 0.0014, 0.0888, 0.5]}, "method": {"name": "HSE06 supercell at one k-point, with the atoms held where r²SCAN+rVV10 left them after a search in PBEsol, and corrected for its size", "program": "VASP 6.6.1, with our DFT code for the band gap and the permittivities, and pydefect 0.10.1 for the correction", "known_error": "Seven anion vacancies' levels were 0.5 eV from measured ones on average."}, "notes": ["Charges from +2 to −2 were calculated, in a supercell of 56 atoms whose images lie 12.3 Å apart. There, at one mean-value k-point, away from Γ, VASP relaxed 16 defect structures with PBEsol, and then, with r²SCAN+rVV10, the best at each charge that the defect held. A relaxation stops, often at its first step in the second functional, once it is predicted to gain under 4 meV more in the first or 8 meV in the second, and that gain is counted. One that runs out of steps may have up to 50 meV left. The size correction (after Kumagai and Oba) uses a static permittivity of 8.1 to 10.9 by axis. Of three sites it is on the one that is lowest at a charge of +2, by 0.54 and 0.86 eV in PBEsol. Its other charges were started only there, and on another site its levels may differ. Of the four sites that S has, only three were calculated.", "Only the nearest neighbours are listed, so longer bonds may be left out.", "The remaining notes are on the crystal's structure and ground state.", "The gap in r²SCAN+rVV10 is typically 20 to 30% too narrow, by our tests."], "caution": "Some of these results are doubtful; see the notes after them.", "values": {"host_band_gap_eV": 3.22, "stable_charges": [2, 0, -1], "further_charges_may_be_stable": true, "transition_levels": [{"charges": "+2/0", "above_valence_band_eV": 1.63, "below_conduction_band_eV": 1.58}, {"charges": "0/-1", "above_valence_band_eV": 3.1, "below_conduction_band_eV": 0.12}]}, "structure": {"origin_choice": 2, "cell": {"a": 13.066, "b": 20.901, "c": 21.098}, "sites": [["Sr", "8a", 0.125, 0.125, 0.125], ["Sr", "8b", 0.125, 0.125, 0.625], ["Sr", "16f", 0.125, 0.3717, 0.125], ["In", "32h", 0.0911, 0, 0.9464], ["In", "32h", 0.1242, 0.2507, 0.488], ["S", "32h", -0.0011, 0.0895, 0.9997], ["S", "32h", 0.006, 0.0016, 0.1565], ["S", "32h", 0.0014, 0.0888, 0.5], ["S", "32h", 0.0182, -0.0014, 0.6628]], "relaxed_in": "r²SCAN+rVV10", "starting_structure": "a measured one from the Crystallography Open Database"}, "ground_state": {"method": "r²SCAN+rVV10", "program": "our DFT code", "energy_above_hull_meV_per_atom": 0, "magnetic_order": "none"}, "notes_on_the_results": {"notes": ["VASP then ran HSE06 on five of the defect's structures and on the perfect cell, with the atoms held. Those are the states that were stable in r²SCAN or might become so, and the hybrid hasn't tested any other charge. The valence-band top is the perfect cell's highest level, moved by r²SCAN's step from its k-point to the true top, and the gap of 3.2 eV is HSE06's by our DFT code.", "As the Fermi level rises through the gap, the defect's charge seems to go from +2 to 0, then −1. (+2/0) lies 1.63 eV above the valence-band top and 1.58 eV below the conduction-band bottom. It takes more than one electron at once (negative U), and there the charge +1 lies 0.39 eV higher. (0/−1) lies 3.10 eV above the valence-band top and 0.12 eV below the conduction-band bottom.", "Counting from the valence-band top, the study from r²SCAN+rVV10's energies, in the same gap, has (+2/0) at 1.52 eV; (0/−1) at 2.97 eV.", "At a charge of +2, one In atom nearby moves 1.0 Å away from the site, and then has 4 S at 2.36 to 2.70 Å, while one other In atom moves 1.0 Å away from the site. At a charge of 0, its 2 nearest In (at first 2.49 Å away) move about 0.25 Å inwards. At a charge of −1, with one unpaired electron and 57% of the atoms' spin on two In, its 2 nearest In (at first 2.49 Å away) move about 0.4 Å inwards.", "The study in r²SCAN has these doubts, which the hybrid hasn't tested. A separate search, for the crystal's doping limits, found this defect lower, with a formation energy at the valence-band top of 7.00 eV at a charge of −2, though perhaps on another site. So a stable charge or a level may be missing or wrong here.", "HSE06 often makes so wide a gap too narrow, by a few tenths of an eV or, in the widest, by over 2 eV, so levels may lie further from one edge or both than is given, and one just inside the true gap may be missed."]}, "run_times": {"this_property": ["Our DFT code, r²SCAN single point, 2 runs (56 atoms): 15 s (2×2×2 k-mesh) and 24 s (3×3×3 k-mesh) on 16 vCPUs (AMD EPYC).", "Our DFT code, r²SCAN single point with band energies, 2 runs (56 atoms, 2×2×2 k-mesh): 33 s (bands at 11 k-points) and 68 s (bands at 36 k-points) on 16 vCPUs (AMD EPYC).", "Our DFT code, HSE06 single point with band energies (56 atoms, 4 k-points, bands at 2 k-points): 4.2 min on 32 vCPUs (AMD EPYC).", "Our DFT code, r²SCAN single point with band energies (56 atoms, 3×3×3 k-mesh, bands at 4 k-points): 26 s on 16 vCPUs (AMD EPYC).", "Our DFT code, r²SCAN DFPT Γ-point phonons, permittivity and Born charges with their ground state (56 atoms, 16 k-points, further k-points of its own for the field's response): 10 min on 16 vCPUs (AMD EPYC).", "pydefect, finite-size charge corrections, 20 runs: 2 to 4 s each on 4 vCPUs, summing to 53 s.", "Its runs, timed or not, include those on the perfect crystal, and the semilocal search for the defect's structures."]}}